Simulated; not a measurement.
{"material": "amorphous ZrO₂", "defect": "Re in place of Zr", "method": "These results are calculated by density functional theory, in the hybrid HSE06 unless a key names another functional. The film is modelled by 6 periodic cells, with no surface, which were chosen from 12 for a low energy and a wide gap. First the learned potential PET-MAD-S 1.6 quenched them from the melt at about 70 K/ps, with springs to keep hot anions from pairing. r²SCAN then aged each by keeping whichever of over 100 local disturbances lowered it, and r²SCAN+rVV10 relaxed it to zero stress. Plain r²SCAN then relaxed its atoms once more. Each site is a random Zr atom of a cell. The film only relaxes about the defect, and isn't melted or annealed with it, so an impurity that was there during growth may be bonded otherwise. Our plane-wave PAW DFT code relaxed each charge at fixed volume and spin, first in r²SCAN (500 eV) from distorted starts and from the neighbouring charges' structures, and then in HSE06 (450 eV) from the best of those, at Γ. Spin–orbit coupling and zero-point motion are left out. Charged cells have Kumagai and Oba's correction, and vertical levels that of Gake et al., both in our own code, with the film's dielectric constants from perturbation theory in r²SCAN, at Γ in one to three of its cells.", "known_error": "In our tests, mostly on vacancies, H and main-group guests in oxides and nitrides, a site's thermodynamic level in HSE06 moved by 0.05 eV in VASP at the same structures (root mean square), by 0.2 in a cell four times as large, and by 0.2 with 60% more starts, which moved a mean of six sites by 0.1. Most hardly moved, and a few by 1 eV or more. Those starts moved HSE06's vertical levels by 0.4 eV, and formation energies in both HSE06 and r²SCAN by 0.2, apart from two sites in Si₃N₄. Where we compared them, HSE06's gaps of such cells lay from about 1.5 eV under measured ones (SiO₂ and AlN) to about 1 over (Nb₂O₅), so whether a level near an edge is in a real film's gap isn't settled.", "check_against_measurements": "In HSE06, eleven vertical levels in amorphous oxides were 0.9 eV from measured absorption, photoemission and detrapping energies (root mean square), which misses our bar of 0.6, though an absorption also has the attraction that these leave out. The error in a change was 1.2 eV, against 2.1 for predicting none. HSE06's thermodynamic levels in two silicate glasses failed against redox potentials in melts: under 80% of pairs were in order, and changes were worse than predicting none. A melt compensates each charge and these cells don't, and the errors follow the defect's charge, by about 1 eV for each unit.", "definitions": "A level is the Fermi level at which two relaxed charges are equal in energy, whatever barrier lies between them. A vertical level keeps the atoms of its first charge, and has no attraction between electron and hole. Each method's edges are its own highest filled and lowest empty levels of the same cell with nothing added. They can be tail states, and they and the film's own traps can lie on the miscoordinated atoms that a fast quench leaves. U is the level at which a charge gains an electron less that at which it loses one. It is given only at sites where every carrier is on or beside the defect, and the spin on the Re changes in both steps with no bond between anions made or broken, so its mean needn't be the difference of the mean levels. A carrier counts as spread if under about half of it lies in a sphere of 15 atoms' volume. So small a cell can't hold a shallow, hydrogen-like state. A state with no unpaired electron is spin-restricted. Each method has its own state of each charge, which is the lowest that it found, except that one with a spread carrier has to be 0.7 eV lower to count, and one with a carrier trapped elsewhere 0.5 eV. Charges that weren't tried can be lower, as the film itself can trap further carriers. A bond is any contact within 0.45 Å of the covalent radii's sum that no third atom bridges at over 80°. Formation energies have the Fermi level at the method's own valence edge, and exchange atoms with hcp Re and ω-Zr. They leave out what the glass itself gained, where undoing the defect shows a gain. If the Re held all the change, its formal valence would be the charge plus 4. An atom's spin or share is that in its Voronoi cell.", "charges_tried": ["+3", "+2", "+1", "0", "−1"], "site": "2 of 6", "place_angstrom": [6.09, 3.96, 3.24], "bonds_of_the_Zr_that_was_there_in_r2scan": "O at 1.97, O at 2.06, O at 2.14, O at 2.15, O at 2.23, O at 2.33 Å", "the_host_cells_atoms_by_number_of_bonds_in_r2scan": {"O": {"2": 3, "3": 43, "4": 26}, "Zr": {"5": 1, "6": 15, "7": 16, "8": 4}}, "structure_before_relaxing_made_from_the_r2scan_host": {"lattice_angstrom": [[10.861, 0.151, -0.11], [0.15, 10.76, 0.045], [-0.113, 0.045, 11.464]], "positions_angstrom": {"O1": [0.73, 4.31, 7.29], "O2": [6.19, 6.11, 2.67], "O3": [8.78, 1.59, 7.95], "O4": [4.35, 8.71, 2.46], "O5": [4.2, 3.57, 3.59], "O6": [9.13, 3.8, 9.23], "O7": [7.6, 9.47, 9.8], "O8": [1.07, 7.69, 3.89], "O9": [5.86, 8.81, 6.15], "O10": [7.68, 1.45, 10.52], "O11": [7.83, 4.8, 4.19], "O12": [6.76, 4.52, 10.33], "O13": [4.13, 9.44, 11.27], "O14": [4.54, 1.29, 11.32], "O15": [1.92, 7.58, 10.97], "O16": [0.41, 2.26, 9.18], "O17": [2.06, 2.89, 0.31], "O18": [6.11, 3.83, 1.19], "O19": [1.89, 5.22, 5.14], "O20": [6.24, 3.5, 5.52], "O21": [0.19, 0.56, 0.43], "O22": [4.6, 7.07, 7.99], "O23": [7.41, 7.14, 4.8], "O24": [0.77, 10.2, 3.79], "O25": [3.66, 10.44, 4.67], "O26": [0.07, 10.2, 6.84], "O27": [3.08, 10.4, 7.68], "O28": [3.69, 4.33, 6.91], "O29": [3.76, 1.9, 5.94], "O30": [10.2, -0.07, 9.42], "O31": [2.92, 2.02, 8.66], "O32": [1.68, 2.32, 4.25], "O33": [6.6, 6.89, 9.81], "O34": [0.8, 1.76, 6.66], "O35": [5.22, 6.02, 5.3], "O36": [10.17, 5.62, 4.28], "O37": [10.24, 1.79, 2.98], "O38": [8.07, 9.63, 7.39], "O39": [2.84, 6.3, 2.16], "O40": [9.06, 10.29, 1.9], "O41": [8.75, 6.04, 10.92], "O42": [6.71, 9.46, 3.83], "O43": [2.85, 5.44, 9.22], "O44": [2.15, 10.86, 10.16], "O45": [7.63, 2.49, 3.04], "O46": [9.8, 7.99, 6.16], "O47": [0.65, 5.04, 10.47], "O48": [8.58, 4.92, 1.79], "O49": [0.96, 8.74, 9.03], "O50": [7.55, 6.92, 7.42], "O51": [1.6, 6.89, 7.17], "O52": [6.26, 4.65, 7.89], "O53": [5.37, 1.07, 2.92], "O54": [9.03, 4.99, 6.86], "O55": [10.57, 6.73, 1.85], "O56": [10.1, 6.87, 8.51], "O57": [10.09, 3.06, 0.39], "O58": [6.09, 0.96, 6.67], "O59": [9.24, 8.35, 3.64], "O60": [0.41, 4.04, 2.4], "O61": [6.71, 10.44, 1.16], "O62": [7.72, 7.58, 1.28], "O63": [10.16, 8.82, 0.2], "O64": [8.83, 10.87, 4.72], "O65": [4.8, 6.33, 11.43], "O66": [9.67, 2.81, 5.3], "O67": [4.3, 3.73, 10.22], "O68": [3.55, 7.81, 4.91], "O69": [1.77, 8.99, 1.58], "O70": [2.76, 0.76, 2.15], "O71": [5.67, 1.89, 8.96], "O72": [5.43, 10.08, 8.53], "Zr73": [6.92, 5.76, 0.53], "Zr74": [5.48, 7.71, 4.08], "Zr75": [2.1, 3.29, 6.04], "Zr76": [3.45, 6.35, 6.39], "Zr77": [9.7, 1.86, 10.3], "Zr78": [2.2, 3.52, 9.95], "Zr79": [5.98, 2.73, 10.94], "Zr80": [10.01, 8.99, 7.95], "Zr81": [4.66, 10.47, 6.44], "Zr82": [8.51, 6.56, 3.11], "Zr83": [-0.11, 6.03, 6.3], "Zr84": [7.44, 0.43, 2.96], "Zr85": [0.94, 1.93, 1.68], "Zr86": [8.24, 5.58, 8.99], "Zr87": [4.92, 5.52, 9.45], "Zr88": [8.14, 9.26, 0.3], "Zr89": [8.09, 9.03, 5.37], "Zr90": [9.41, 3.56, 3.41], "Zr91": [4.7, 10.61, 1.38], "Zr92": [6.38, 8.25, 8.31], "Zr93": [7.22, 0.53, 8.55], "Zr94": [1.25, 6.65, 9.27], "Zr95": [5.25, 2.88, 7.09], "Zr96": [7.05, 5.39, 6.02], "Zr97": [2.51, 9.1, 3.61], "Zr98": [10.63, 8.91, 2.32], "Zr99": [10.33, 5.08, 0.46], "Zr100": [10.6, 0.93, 4.9], "Zr101": [3.9, 0.38, 9.58], "Zr102": [9.94, 3.18, 7.4], "Zr103": [0.9, 9.53, 11.03], "Zr104": [3.56, 7.54, 0.77], "Zr105": [1.12, 0.43, 8.23], "Zr106": [1.28, 5.77, 3.23], "Zr107": [3.61, 1.68, 3.81], "Re108": [6.09, 3.96, 3.24]}}, "gap_in_hse06_ev": 5.35, "gap_in_r2scan_ev": 4.2, "levels": [{"charges": "+3/+2", "above_valence_edge_in_hse06_ev": 1.48, "below_conduction_edge_in_hse06_ev": 3.86, "above_valence_edge_in_r2scan_ev": 0.99}, {"charges": "+2/+1", "above_valence_edge_in_hse06_ev": 3.0, "below_conduction_edge_in_hse06_ev": 2.35, "above_valence_edge_in_r2scan_ev": 2.29}, {"charges": "+1/0", "above_valence_edge_in_hse06_ev": 3.2, "below_conduction_edge_in_hse06_ev": 2.15, "above_valence_edge_in_r2scan_ev": 2.51}, {"charges": "0/−1", "above_valence_edge_in_hse06_ev": 4.32, "below_conduction_edge_in_hse06_ev": 1.03, "above_valence_edge_in_r2scan_ev": 3.45}], "vertical_levels": [{"from_charge": "+3", "to_charge": "+2", "above_valence_edge_in_hse06_ev": 2.51, "below_conduction_edge_in_hse06_ev": 2.84}, {"from_charge": "+2", "to_charge": "+3", "above_valence_edge_in_hse06_ev": 0.54, "below_conduction_edge_in_hse06_ev": 4.81}, {"from_charge": "+2", "to_charge": "+1", "above_valence_edge_in_hse06_ev": 3.76, "below_conduction_edge_in_hse06_ev": 1.59}, {"from_charge": "+1", "to_charge": "+2", "above_valence_edge_in_hse06_ev": 1.55, "below_conduction_edge_in_hse06_ev": 3.8}, {"from_charge": "+1", "to_charge": "0", "above_valence_edge_in_hse06_ev": 4.45, "below_conduction_edge_in_hse06_ev": 0.9}, {"from_charge": "0", "to_charge": "+1", "above_valence_edge_in_hse06_ev": 1.98, "below_conduction_edge_in_hse06_ev": 3.37}, {"from_charge": "0", "to_charge": "−1", "above_valence_edge_in_hse06_ev": 5.09, "below_conduction_edge_in_hse06_ev": 0.26}, {"from_charge": "−1", "to_charge": "0", "above_valence_edge_in_hse06_ev": 3.4, "below_conduction_edge_in_hse06_ev": 1.95}], "u_by_charge_in_hse06_ev": {"+2": 1.51, "+1": 0.21, "0": 1.12}, "states_in_hse06": [{"charge": "+3", "unpaired_electrons": 0, "lowest_of_the_charges_tried_at_fermi_levels": "below 1.48 eV", "formation_energy_in_r2scan_ev": 1.88, "correction_included_in_hse06_ev": 0.78, "bonds_of_the_added_Re": "O at 1.72, O at 1.80, O at 1.84, O at 1.86, O at 2.00, O at 2.18 Å", "unpaired_electrons_tried_in_either_method": [0], "starts": {"HSE06": 1, "r²SCAN": 8}, "largest_force_ev_per_angstrom": 0.023, "relaxed_positions_of_atoms_that_moved_over_0.15_angstrom": {"O2": [6.18, 5.68, 2.67], "O5": [4.66, 3.57, 3.36], "O18": [6.28, 3.63, 1.31], "O20": [6.18, 3.62, 5.27], "O32": [2.03, 2.72, 4.09], "O35": [5.17, 6.18, 5.38], "O68": [3.44, 7.94, 5.06], "Zr74": [5.36, 7.95, 4.33], "Zr79": [5.98, 2.65, 10.81], "Zr90": [9.55, 3.62, 3.46], "Zr100": [10.47, 0.86, 4.97], "Re108": [6.32, 3.95, 3.12]}}, {"charge": "+2", "unpaired_electrons": 1, "carriers": "on or beside the defect", "lowest_of_the_charges_tried_at_fermi_levels": "above 1.48 eV and below 3.00 eV", "formation_energy_in_r2scan_ev": 2.87, "correction_included_in_hse06_ev": 0.34, "bonds_of_the_added_Re": "O at 1.71, O at 1.86, O at 1.91, O at 1.92, O at 1.98, O at 2.45 Å", "atoms_with_most_spin": [{"atom": "Re108", "spin": 0.73}], "other_minima": [{"uncorrected_energy_over_this_in_hse06_ev": 0.38, "unpaired_electrons": 1}], "unpaired_electrons_tried_in_either_method": [1], "starts": {"HSE06": 2, "r²SCAN": 9}, "largest_force_ev_per_angstrom": 0.019, "relaxed_positions_of_atoms_that_moved_over_0.15_angstrom": {"O2": [6.3, 5.81, 2.58], "O5": [4.72, 3.57, 3.44], "O18": [6.26, 3.75, 1.22], "O32": [2.05, 2.75, 4.08], "O37": [10.38, 1.84, 3.06], "O68": [3.47, 7.94, 5.04], "Zr74": [5.39, 7.89, 4.29], "Zr100": [10.47, 0.85, 4.97], "Re108": [6.34, 3.97, 3.07]}}, {"charge": "+1", "unpaired_electrons": 0, "carriers": "on or beside the defect", "lowest_of_the_charges_tried_at_fermi_levels": "above 3.00 eV and below 3.20 eV", "formation_energy_in_r2scan_ev": 5.15, "correction_included_in_hse06_ev": 0.1, "bonds_of_the_added_Re": "O at 1.73, O at 1.89, O at 1.96, O at 2.05, O at 2.13, O at 2.29 Å", "other_minima": [{"uncorrected_energy_over_this_in_hse06_ev": 0.04, "unpaired_electrons": 2}], "unpaired_electrons_tried_in_either_method": [0, 2], "starts": {"HSE06": 3, "r²SCAN": 13}, "largest_force_ev_per_angstrom": 0.033, "relaxed_positions_of_atoms_that_moved_over_0.15_angstrom": {"O2": [6.26, 6.52, 2.56], "O5": [4.56, 3.67, 3.44], "O11": [7.6, 4.7, 4.0], "O18": [6.3, 3.7, 1.33], "O32": [2.0, 2.74, 4.09], "O37": [10.42, 1.89, 3.07], "O45": [7.79, 2.32, 3.14], "O53": [5.49, 1.33, 2.81], "O61": [6.65, 10.27, 1.24], "O62": [7.9, 7.56, 1.13], "Zr84": [7.42, 0.25, 2.96], "Zr100": [10.45, 0.86, 4.94], "Re108": [6.27, 3.41, 3.36]}}, {"charge": "0", "unpaired_electrons": 3, "carriers": "on or beside the defect", "lowest_of_the_charges_tried_at_fermi_levels": "above 3.20 eV and below 4.32 eV", "formation_energy_in_r2scan_ev": 7.67, "bonds_of_the_added_Re": "O at 1.85, O at 1.98, O at 2.03, O at 2.06, O at 2.09 Å", "atoms_with_most_spin": [{"atom": "Re108", "spin": 2.24}, {"atom": "O5", "spin": 0.14, "from_the_added_atom_angstrom": 1.8, "bonds": "Re at 1.85, Zr at 2.01 Å"}, {"atom": "O45", "spin": 0.12, "from_the_added_atom_angstrom": 2.0, "bonds": "Re at 1.98, Zr at 2.11, Zr at 2.15 Å"}], "other_minima": [{"uncorrected_energy_over_this_in_hse06_ev": 0.32, "unpaired_electrons": 1}, {"uncorrected_energy_over_this_in_hse06_ev": 0.35, "unpaired_electrons": 1}], "unpaired_electrons_tried_in_either_method": [1, 3], "starts": {"HSE06": 4, "r²SCAN": 13}, "largest_force_ev_per_angstrom": 0.024, "relaxed_positions_of_atoms_that_moved_over_0.15_angstrom": {"O2": [6.27, 6.45, 2.61], "O5": [4.37, 3.51, 3.37], "O18": [6.23, 3.79, 1.32], "O32": [1.85, 2.57, 4.17], "O62": [7.88, 7.56, 1.17], "Re108": [6.22, 3.61, 3.37]}}, {"charge": "−1", "unpaired_electrons": 2, "carriers": "on or beside the defect", "lowest_of_the_charges_tried_at_fermi_levels": "above 4.32 eV", "formation_energy_in_r2scan_ev": 11.12, "correction_included_in_hse06_ev": 0.07, "bonds_of_the_added_Re": "O at 1.86, O at 2.01, O at 2.08, O at 2.12, O at 2.13 Å", "atoms_with_most_spin": [{"atom": "Re108", "spin": 1.53}], "other_minima": [{"uncorrected_energy_over_this_in_hse06_ev": 0.35, "unpaired_electrons": 4}, {"uncorrected_energy_over_this_in_hse06_ev": 0.5, "unpaired_electrons": 0}], "unpaired_electrons_tried_in_either_method": [0, 2, 4], "starts": {"HSE06": 3, "r²SCAN": 13}, "largest_force_ev_per_angstrom": 0.024, "relaxed_positions_of_atoms_that_moved_over_0.15_angstrom": {"O2": [6.29, 6.51, 2.63], "O5": [4.34, 3.62, 3.29], "O7": [7.97, 9.35, 9.64], "O18": [6.26, 3.73, 1.29], "O26": [-0.07, 10.22, 6.94], "O32": [1.91, 2.56, 4.12], "O37": [10.38, 1.81, 3.04], "O45": [7.75, 2.33, 3.06], "O53": [5.42, 0.89, 2.8], "O61": [6.7, 10.24, 1.08], "O62": [7.93, 7.52, 1.18], "Zr80": [9.84, 9.0, 8.16], "Zr84": [7.42, 0.28, 2.9], "Zr107": [3.79, 1.78, 3.76], "Re108": [6.2, 3.57, 3.41]}}]}